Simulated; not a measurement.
{"formula": "NiMn5O4(BO3)2", "space_group": "Pmc2_1", "property": "refractive index and optical absorption", "method": {"name": "r²SCAN+U by independent particles, moved to HSE06's gap, without excitons, local fields, phonons or spin–orbit coupling", "program": "dft", "known_error": "We have no test on magnets, and in our tests on 54 other crystals with direct gaps over 1.2 eV, it missed the refractive index measured below the gap by 3% on average."}, "notes": ["HSE06 can hold up moments and open a false gap in a compound that is really a metal, as many with one d electron or a mixed valence are.", "The onsets share the error of HSE06's gap. In our tests on 44 magnetic insulators of 3d metals, HSE06 missed the measured gap, mostly an edge of absorption, by 0.7 eV on average, and was usually too wide.", "Coordinates of k are in the reciprocal axes of the conventional cell.", "The remaining notes are on the crystal's structure and ground state.", "In our tests on oxides, the gap in r²SCAN with a U missed measured ones by 0.5 eV on average, and was about as often too wide as too narrow.", "r²SCAN+U can choose the wrong magnetic order, or give one to a crystal that really has none."], "caution": "Some of these results are doubtful; see the notes after them.", "structure": {"cell": {"a": 3.023, "b": 9.395, "c": 12.841}, "sites": [["Ni", "2a", 0, 0.2521, 0], ["Mn", "2a", 0, 0.2424, 0.4466], ["Mn", "2a", 0, 0.2526, 0.7217], ["Mn", "2b", 0.5, 0.0038, 0.6044], ["Mn", "2b", 0.5, 0.2539, 0.2214], ["Mn", "2b", 0.5, 0.4894, 0.8434], ["B", "2b", 0.5, 0.0307, 0.8606], ["B", "2b", 0.5, 0.4781, 0.5824], ["O", "2a", 0, 0.1305, 0.5824], ["O", "2a", 0, 0.1329, 0.1393], ["O", "2a", 0, 0.3623, 0.8674], ["O", "2a", 0, 0.3732, 0.3038], ["O", "2b", 0.5, 0.1007, 0.767], ["O", "2b", 0.5, 0.1068, 0.9536], ["O", "2b", 0.5, 0.1173, 0.3621], ["O", "2b", 0.5, 0.3735, 0.0773], ["O", "2b", 0.5, 0.4005, 0.4912], ["O", "2b", 0.5, 0.4085, 0.6766]], "relaxed_in": "r²SCAN+U (U = 2.4 eV on Ni and 1.7 eV on Mn)", "starting_structure": "a calculated one from the Materials Project"}, "values": {"refractive_index_at_long_wavelengths": 2.28, "electronic_permittivity": 5.24, "refractive_index_at_589_nm": 2.65, "refractive_index_at_589_nm_by_polarisation": {"along a": 3.85, "along b": 1.95, "along c": 2.15}, "birefringence_at_long_wavelengths": 0.449, "birefringence_at_589_nm": 1.905, "abbe_number": null, "onset_of_direct_absorption_at_1_per_μm_eV": 1.68, "onset_above_band_gap_eV": 0.19, "onset_of_direct_absorption_at_10_per_μm_eV": 1.75, "direct_absorption_at_589_nm_per_μm": 10, "efficiency_of_an_ideal_solar_cell_0.5_μm_thick_by_direct_absorption_percent": 25.3}, "ground_state": {"method": "r²SCAN+U", "program": "dft", "energy_above_hull_meV_per_atom": 12, "magnetic_order": "antiferromagnetic", "kind_of_order_is_decided_in_this_method": false}, "notes_on_the_results": {"notes": ["Every transition is moved up by 1.19 eV, which makes the least direct gap 1.67 eV, as in HSE06. The band gap in HSE06 is 1.50 eV, and without phonons nothing is absorbed between the two.", "The transition across r²SCAN+U's least direct gap, at the zone-boundary point k = (0.5, 0.5, 0.5), is weak: its Kane energy 2|p|²/m is 0.02 eV, as a mean over polarisations (0.05 along a, 0.00 along b and 0.00 along c). No transition at that point up to 3.0 eV higher has a mean Kane energy of 1 eV. But absorption is strong just above that gap, so the transition across the least direct gap doesn't describe the edge.", "The polarisations' onsets lie close together: their spread, from where one reaches 1 per μm to where all do, is 0.07 eV.", "Up to 9 eV, the mean ε₂, smoothed by 0.1 eV, has 5 peaks, of which the lowest in energy and the most prominent are 3.7 at 1.8 eV, 4.2 at 2.2 eV, 3.6 at 2.9 eV and 3.5 at 9.0 eV.", "Light of 589 nm lies above the direct gap, so the index there is the real part of a complex one, which we haven't tested and which can change fast with the wavelength. The mean index rises by 0.3441 from 656 to 486 nm, for an Abbe number of 4.8, which doesn't count, since the crystal absorbs at or near those wavelengths.", "The mean indices, the absorption, its onsets and the efficiency are from n and k averaged over the three principal polarisations, whose permittivities are the eigenvalues of the complex tensor. The electronic permittivity is the mean of those eigenvalues in the static limit, and so needn't be the mean index squared. At 589 nm the three polarisations have indices of 1.95, 2.15 and 3.85, and coefficients 4πk/λ of 3.8, 6.7 and 20 per μm. Where the polarisations differ much, a real film or powder can be far from their mean, depending on its grains' size and orientation.", "Sunlight (AM1.5G) offers 29.1 mA/cm² above the band gap of 1.50 eV, of which a film 500 nm thick on a mirror, with no reflection at its front, absorbs 23.0 by direct transitions. With only the radiative loss of a perfect absorber with that gap, a film's efficiency would be 25.3%. That is as uncertain as the absorption near the edge.", "The shift exceeds the gap that it corrects, so the strength of the absorption near the edge is uncertain. Where that absorption is strong, the index is uncertain too, even at long wavelengths. In a magnet one shift for all transitions is crude, and those within an ion's own shell, which colour many such crystals, are missing.", "The remaining notes are on the crystal's structure and ground state.", "Another structure of this formula, one from the Materials Project in space group Pmc2_1, which starts out like the crystal and relaxes to a lower minimum, lies 9 meV per atom below the crystal.", "The magnetic order is undecided, since the lowest states are too close to rank with confidence.", "The gap depends on the order: in r²SCAN+U and on the same k-points, another state, with a net moment of 21.0 μB per formula unit, has a gap that is 0.16 eV narrower."]}, "run_times": {"this_property": ["HSE06 single point with band energies (36 atoms, 24 k-points, bands at 4 k-points, spin-polarised): 2.2 min on 16 vCPUs (AMD EPYC).", "r²SCAN+U single point with independent-particle optics (36 atoms, 108 k-points, 54-point k-mesh for the optics, 307 bands, k·p interpolation between the k-points, spin-polarised): 4.3 min on 16 vCPUs (Intel Xeon).", "r²SCAN+U single point with independent-particle optics (36 atoms, 108 k-points, 1 k-point for the optics, 101 empty bands, spin-polarised): 3.0 min on 16 vCPUs (AMD EPYC).", "Together these used 2.5 vCPU-hours."]}}